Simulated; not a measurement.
{"formula": "Mg2Sn", "space_group": "Fm-3m", "property": "electronic permittivity and Born charges", "method": {"name": "HSE06 perturbation theory, with the ions held, on the structure from r²SCAN", "program": "dft", "known_error": "In our tests of HSE06 on 19 crystals without moments, the electronic permittivity was typically 2% from the measured one, and at worst 35% too low."}, "notes": ["The indices and the reflectance, at normal incidence, hold well below the gap and above the vibrations, and the polarisability is by Clausius and Mossotti's relation.", "The structure's stability wasn't tested in HSE06.", "The remaining notes are on the crystal's structure and ground state.", "With spin–orbit coupling a gap in r²SCAN is usually too narrow, so it needn't be nearer the real one than the gap without."], "caution": "Some of these results are doubtful; see the notes after them.", "structure": {"cell": {"a": 6.761}, "sites": [["Mg", "8c", 0.25, 0.25, 0.25], ["Sn", "4a", 0, 0, 0]], "relaxed_in": "r²SCAN", "starting_structure": "a measured one from the Crystallography Open Database"}, "values": {"electronic_permittivity": 15.7, "refractive_index": 3.96, "principal_refractive_indices": [3.963, 3.963, 3.963], "birefringence": 0.0, "reflectance_below_the_gap": 0.356, "electronic_polarisability_Å3_per_formula_unit": 15.3, "electronic_permittivity_tensor": [[15.7, 0, 0], [0, 15.7, 0], [0, 0, 15.7]], "born_charges_e": [{"site": "Mg", "mean": 1.97}, {"site": "Sn", "mean": -3.93}]}, "measured": ["The measured electronic permittivity is 16.4, from the near-infrared refractive index (quoted by Geick, MIT Research Laboratory of Electronics Quarterly Progress Report No. 79, 1965).", "Measured: electronic permittivity 15.5.", "Measured: refractive index 4.2 (at 550 nm, approximate value).", "Measured: refractive index 3.94."], "ground_state": {"method": "r²SCAN", "program": "dft", "energy_above_hull_meV_per_atom": 0, "magnetic_order": "none"}, "notes_on_the_results": {"notes": ["Where the gap without exact exchange is narrow or closed, as it is here, HSE06's electronic permittivity can be far off.", "Spin–orbit coupling closes the gap in r²SCAN, so these values, which leave it out, may be far off.", "The remaining notes are on the crystal's structure and ground state.", "In r²SCAN, a gap as narrow as this crystal's is often half the real one, or less."]}, "run_times": {"this_property": ["HSE06 single point (3 atoms, 4×4×4 k-mesh): 3 s on 16 vCPUs (AMD EPYC).", "HSE06 DFPT permittivity and Born charges with their ground state (3 atoms, 4×4×4 k-mesh, 8×8×8 k-mesh for the field's response in a reduced basis, 3×3×3 k-mesh for the exact exchange in that response): 35 s on 16 vCPUs (AMD EPYC).", "Together these used 10 vCPU-minutes."]}}